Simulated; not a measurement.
{"formula": "Co3Pt", "space_group": "Cmmm", "property": "relaxed structure and formation energy", "method": {"name": "r²SCAN", "program": "dft", "known_error": "On magnetic metals in our tests, it missed measured formation enthalpies by 0.08 eV per atom and volumes by 2% on average. Its competing phases and elements may have used any of our builds. Put on one zero, their energies agreed within 0.13 meV per atom in nine of ten, but about one magnetic run in fifty ended in another state."}, "notes": ["A learned potential took the relaxation's first steps, and DFT finished it. No distortion of lower symmetry was looked for, except any that an order of spins or orbitals brings, so the crystal may be unstable against one.", "The values with spin–orbit coupling rest on a further run, with no atom moved and the spins started along c. All the others leave it out.", "The hull is built from a list of measured and predicted phases of these elements, in the same method. Most of those were relaxed by a learned potential and then loosely by DFT, which in a few left the potential's cell as it was.", "In our tests the cohesive energies of 22 transition metals missed by 0.4 eV per atom on average, and a compound carries its elements' errors in proportion.", "The states at the Fermi level are averaged over about 0.1 eV.", "A label such as Co1 counts that element's sites, in the structure's order.", "The formation energy is relative to ferromagnetic fcc Co (lower in r²SCAN than its usual form) and fcc Pt.", "r²SCAN puts the magnetic metals Cr, Fe and Co too low in energy beside many of their compounds, so one that has been made can seem unstable, most of all where that element is among its competing phases. In our tests, the formation energies of CoSb, Co₂P, Zr₂Co, HfCo₂, FeGe, FeSi and Cr₃Si lay about 0.1 to 0.2 eV per atom above measured ones, but those of Pt's alloys with Cr or Fe (CrPt₃, FePt, FePt₃ and Fe₃Pt) lay about as far below.", "r²SCAN can give a metal moments that are too large, or that the real one lacks, and can choose the wrong order."], "caution": "Some of these results are doubtful; see the notes after them.", "values": {"formation_energy_eV_per_atom": -0.022, "energy_above_hull_meV_per_atom": 96, "cohesive_energy_eV_per_atom": 4.99, "band_gap_eV": 0.0, "states_at_fermi_level_per_eV_per_atom": 0.72, "unenhanced_sommerfeld_coefficient_mJ_per_K2_per_mol_of_atoms": 1.69, "density_g_per_cm3": 12.59, "volume_Å3_per_atom": 12.26, "magnetic_order": "ferromagnetic", "kind_of_order_is_decided_in_this_method": true, "net_moment_μB_per_formula_unit": 6.22, "formation_energy_with_spin_orbit_eV_per_atom": -0.019, "band_gap_with_spin_orbit_eV": 0.0, "states_at_fermi_level_with_spin_orbit_per_eV_per_atom": 0.75, "dimensions_of_bonding": 3, "is_polar": false, "nearest_neighbours_Å": {"Co–Co": 2.57, "Co–Pt": 2.57}, "neighbours": {"Co1": "10 Co (8 at 2.57 and 2 at 2.65 Å) and 2 Pt at 2.61 Å [cuboctahedron]", "Co2": "8 Co (4 at 2.57, 2 at 2.61 and 2 at 2.65 Å) and 4 Pt at 2.57 Å [cuboctahedron]", "Pt": "10 Co (8 at 2.57 and 2 at 2.61 Å) and 2 Pt at 2.65 Å [cuboctahedron]"}, "lowest_mixture_of_other_formulas": [{"formula": "CoPt", "space_group": "P4/mmm", "share_of_atoms": 0.5, "formation_energy_eV_per_atom": -0.136, "structure_is_from": "the Materials Project"}, {"formula": "Co", "share_of_atoms": 0.5}], "energy_above_that_mixture_meV_per_atom": 46}, "structure": {"cell": {"a": 5.221, "b": 7.1, "c": 2.646}, "sites": [["Co", "2a", 0, 0, 0], ["Co", "4f", 0.25, 0.25, 0.5], ["Pt", "2b", 0.5, 0, 0]], "relaxed_in": "r²SCAN", "before_relaxation": {"source": "a calculated one from the Alexandria database", "space_group": "Cmmm", "cell": {"a": 5.194, "b": 7.243, "c": 2.626}, "sites": [["Co", "2a", 0, 0, 0], ["Co", "4f", 0.25, 0.25, 0.5], ["Pt", "2b", 0.5, 0, 0]]}}, "notes_on_the_results": {"notes": ["The crystal lies 96 meV per atom above another structure of this formula, one from the Materials Project in space group P6_3/mmc. That structure has a formation energy of −0.117 eV per atom and 12.0 Å³ per atom, and is listed with 8 atoms in its primitive cell. On its own mesh of k-points, that structure's gap is zero in r²SCAN."]}, "run_times": {"relaxation_and_ground_state": ["The learned potential PET-OMat, first guess at the structure, which DFT may not use (4 atoms): 15 s on 4 vCPUs (Intel Xeon).", "r²SCAN single point, 13 runs: from 10 s (4 atoms, 864 k-points, light settings) to 37 s (8 atoms, 432 k-points, spin-polarised, light settings) on 4 vCPUs (Intel Xeon), summing to 5.0 min.", "r²SCAN single point, 4 runs (8 atoms, spin-polarised): from 11 s (8×8×8 k-mesh, light settings) to 27 s (980 k-points) on 16 vCPUs, summing to 75 s.", "r²SCAN relaxation, 6 runs (spin-polarised): from 15 s (4 atoms, 784 k-points, 6 steps) to 60 s (8 atoms, 378 k-points, 5 steps) on 16 vCPUs, summing to 3.5 min.", "r²SCAN single point with band energies (4 atoms, 4,394 k-points, bands at 708 k-points, spin-polarised): 25 s on 16 vCPUs (Intel Xeon).", "r²SCAN single point with density of states (4 atoms, 2,662 k-points, spin-polarised): 10 s on 16 vCPUs (AMD EPYC).", "r²SCAN+SOC single point with density of states (4 atoms, 2,662 k-points): 68 s on 16 vCPUs (Intel Xeon).", "Together these used 2.1 vCPU-hours."]}}